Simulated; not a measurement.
{"formula": "Ir", "space_group": "Fm-3m", "property": "the elastic constants, and the bulk, shear and Young's moduli", "method": {"name": "small strains, starting from the crystal as relaxed in r²SCAN", "program": "VASP 6.6.1", "run_in": "r²SCAN", "as_run": ["VASP strained the relaxed crystal, in r²SCAN."], "in_general": "The cell is strained slightly along each independent direction, its atoms are relaxed, and the elastic constants are read from the stresses, in the ground state's own method and magnetic order. The moduli are Hill's means for a dense polycrystal at 0 K. They say how a perfect crystal gives at first, and nothing of when it yields or breaks. Our DFT code, VASP or ABINIT gives the forces and stresses, and our own scripts fit the constants to them. Outside our DFT code they also relax the atoms, and they correct VASP's stress for its cutoff."}, "notes": ["VASP strained the relaxed crystal, in r²SCAN."], "values": {"bulk_modulus_in_GPa": 381, "shear_modulus_in_GPa": 239, "Young's_modulus_in_GPa": 594}, "structure": {"cell": {"a": 3.843}, "sites": [["Ir", "4a", 0, 0, 0]], "relaxed_in": "r²SCAN", "starting_structure": "a measured one from the Crystallography Open Database"}, "notes_on_the_results": {"notes": ["Elastic constants in GPa (atoms relaxed under strains of about 2%): C₁₁ = 637, C₁₂ = 253, C₄₄ = 277.", "A polycrystal, by Hill's mean: bulk modulus 381 GPa, shear modulus 239 GPa, Young's modulus 594 GPa, Poisson's ratio 0.24."]}, "run_times": {"this_calculation": ["The learned potential PET-OMat, finite-difference Hessian to precondition DFT's relaxation, 2 runs (1 atom): 1 s each on 4 vCPUs (AMD EPYC).", "VASP, r²SCAN relaxation in a fixed cell for the elastic constants, 2 runs (1 atom, 30×30×30 k-mesh, 1 step): 2.1 to 2.5 min each on 16 vCPUs.", "Together these used 74 vCPU-minutes."]}}